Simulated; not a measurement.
{"formula": "Na4Pt3TiO8", "space_group": "C2/m", "property": "point defect", "of": {"defect": "Na vacancy", "site": ["Na", "4f", 0.25, 0.25, 0.5]}, "method": {"name": "HSE06 supercell at one k-point, with the atoms held where r²SCAN left them after a search in PBEsol, and corrected for its size", "program": "VASP 6.6.1, with our DFT code for the band gap and the permittivities, and pydefect 0.10.1 for the correction", "known_error": "This sort of defect wasn't checked systematically, but donors' levels deeper than 0.1 eV were 0.3 eV from measured ones on average, and anion vacancies' 0.5 eV; it binds localised holes less deeply than our study in r²SCAN, by up to 2 eV in the widest gaps."}, "caution": "Some of these results are doubtful; see the notes after them.", "structure": {"cell": {"a": 11.899, "b": 5.984, "c": 6.011, "beta": 114.91}, "sites": [["Na", "2a", 0, 0, 0], ["Na", "2b", 0, 0.5, 0], ["Na", "4f", 0.25, 0.25, 0.5], ["Pt", "2c", 0, 0, 0.5], ["Pt", "4e", 0.25, 0.25, 0], ["Ti", "2d", 0, 0.5, 0.5], ["O", "4i", 0.1839, 0, 0.7488], ["O", "4i", 0.3163, 0, 0.2503], ["O", "8j", 0.0395, 0.2603, 0.3245]], "relaxed_in": "r²SCAN", "starting_structure": "a calculated one from the Alexandria database"}, "values": {"host_band_gap_eV": 2.17, "stable_charges": [0, -1], "further_charges_may_be_stable": true, "transition_levels": [{"charges": "0/-1", "above_valence_band_eV": null, "below_conduction_band_eV": null}]}, "ground_state": {"method": "r²SCAN", "program": "our DFT code", "energy_above_hull_meV_per_atom": 88, "magnetic_order": "none"}, "notes_on_the_results": {"notes": ["Charges from +3 to −1 were calculated, in a supercell of 80 atoms whose images lie 10.5 Å apart. There, at one mean-value k-point, away from Γ, VASP relaxed 13 defect structures with PBEsol, and then, with r²SCAN, the best at each charge that the defect held. A relaxation stops, often at its first step in the second functional, once it is predicted to gain under 4 meV more in the first or 8 meV in the second, and that gain is counted. One that runs out of steps may have up to 50 meV left. The size correction (after Kumagai and Oba) uses a static permittivity of 10 to 25 by axis. Of three sites it is on the one that is lowest at a charge of +1, by 0.08 and 0.34 eV in PBEsol. Its other charges were started only there, and on another site its levels may differ.", "VASP then ran HSE06 on two of the defect's structures and on the perfect cell, with the atoms held. Those are the states that were stable in r²SCAN or might become so, and the hybrid hasn't tested any other charge. The valence-band top is the perfect cell's highest level, moved by r²SCAN's step from its k-point to the true top, and the gap of 2.2 eV is HSE06's by our DFT code. These values leave out spin–orbit coupling, which narrows the ground state's gap by 0.02 eV.", "A carrier is widely spread in the hybrid. In so small a cell its exchange with itself and the size correction then make its level too deep, so that isn't settled. In our tests such acceptors came out 0.15 to 0.35 eV deeper than measured.", "As the Fermi level rises through the gap, the defect's charge goes from 0 to −1. (0/−1) isn't settled, and came out 0.45 eV above the valence-band top and 1.71 eV below the conduction-band bottom. No positive state was found to be stable in the gap (but no starting structure put a second hole into the first one's distortion).", "Counting from the valence-band top, the study from r²SCAN's energies, in the same gap, has (0/−1) at 0.55 eV. That study's energy at a charge of 0 isn't plain r²SCAN's, whose self-interaction tends to spread a carrier. The trapped hole's energy is taken from its orbital, as calculated in the same structure without that carrier.", "At a charge of 0, with one unpaired electron and 75% of the atoms' spin on two Pt and one O, its 6 nearest O (at first 2.27 to 2.47 Å away) move about 0.1 Å outwards. At a charge of −1, its 6 nearest O (at first 2.27 to 2.47 Å away) move about 0.1 Å outwards.", "At a charge of 0 a carrier has a wide orbital, which in so small a cell gains up to 0.13 eV too much by exchange with itself, so it may be bound that much less. With self-interaction taken out, the study in r²SCAN traps a hole 0.55 eV from the valence-band top, at a charge of 0. Methods can differ by half an eV or more on such a carrier, even on one structure.", "The remaining notes are on the crystal's structure and ground state.", "In our tests on compounds of Rh, Ir, Pd, Pt or Au with oxygen or a halogen, so narrow a gap in r²SCAN was typically 45 to 65% narrower than HSE06's, which may itself be too wide."]}, "run_times": {"this_property": ["Our DFT code, r²SCAN single point (16 atoms, 48 k-points): 20 s on 4 vCPUs (Intel Xeon).", "Our DFT code, HSE06 single point with band energies (16 atoms, 100 k-points, bands at 1 k-point): 60 s on 16 vCPUs (AMD EPYC).", "Our DFT code, r²SCAN single point with band energies (16 atoms, 5×5×5 k-mesh, bands at 4 k-points): 26 s on 4 vCPUs (Intel Xeon).", "Our DFT code, r²SCAN DFPT Γ-point phonons, permittivity and Born charges with their ground state (16 atoms, 120 k-points, further k-points of its own for the field's response): 77 s on 16 vCPUs (AMD EPYC).", "pydefect, finite-size charge corrections, 22 runs: 2 to 4 s each on 4 vCPUs, summing to 57 s.", "Its runs, timed or not, include those on the perfect crystal, and the semilocal search for the defect's structures."]}}